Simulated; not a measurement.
{"formula": "Ba2LaRuO6", "space_group": "C2/m", "property": "refractive index and optical absorption", "method": {"name": "r²SCAN by independent particles, moved to HSE06's gap, without excitons, local fields, phonons or spin–orbit coupling", "program": "dft", "known_error": "We have no test on magnets, and in our tests on 54 other crystals with direct gaps over 1.2 eV, it missed the refractive index measured below the gap by 3% on average."}, "notes": ["In a magnet one shift for all transitions is crude, and those within an ion's own shell, which colour many such crystals, are missing. r²SCAN misplaces the f levels of La, so the transitions from or to them are unreliable.", "The onsets share the error of HSE06's gap. In our one test on a magnet of a 4d or 5d metal HSE06's gap was about 2 eV wider than the measured one, and in 44 magnetic insulators of 3d metals it missed by 0.7 eV on average.", "The remaining notes are on the crystal's structure and ground state.", "r²SCAN can choose the wrong magnetic order, or give one to a crystal that really has none."], "caution": "The crystal's structure or ground state is in some doubt; see the notes after the results.", "values": {"refractive_index_at_long_wavelengths": 2.23, "electronic_permittivity": 4.99, "refractive_index_at_589_nm": 2.35, "refractive_index_at_589_nm_by_polarisation": {"along b": 2.33, "along c": 2.35, "perpendicular to the bc plane": 2.38}, "birefringence_at_long_wavelengths": 0.026, "birefringence_at_589_nm": 0.047, "abbe_number": null, "onset_of_direct_absorption_at_1_per_μm_eV": 3.01, "onset_above_band_gap_eV": 0.6, "onset_of_direct_absorption_at_10_per_μm_eV": 3.09, "direct_absorption_at_589_nm_per_μm": 0, "efficiency_of_an_ideal_solar_cell_0.5_μm_thick_by_direct_absorption_percent": 4.4}, "structure": {"cell": {"a": 10.446, "b": 6.028, "c": 6.097, "beta": 125.24}, "sites": [["Ba", "4i", 0.2477, 0, 0.7443], ["La", "2a", 0, 0, 0], ["Ru", "2d", 0, 0.5, 0.5], ["O", "4i", 0.2738, 0, 0.2219], ["O", "8j", 0.0278, 0.2709, 0.3029]], "relaxed_in": "r²SCAN", "starting_structure": "a measured one from the Crystallography Open Database"}, "ground_state": {"method": "r²SCAN", "program": "dft", "energy_above_hull_meV_per_atom": 0, "magnetic_order": "antiferromagnetic"}, "notes_on_the_results": {"notes": ["Every transition is moved up by 1.25 eV, which makes the least direct gap 2.54 eV, as in HSE06. The band gap in HSE06 is 2.42 eV, and without phonons nothing is absorbed between the two.", "The transition across r²SCAN's least direct gap is weak: its Kane energy 2|p|²/m is 0.02 eV, as a mean over polarisations. That is summed over the 2 transitions within about 0.03 eV of the lowest. The first transition at that point whose mean Kane energy is 1 eV or more lies 1.78 eV higher.", "Direct absorption that is under 1 per μm, but can still matter in a thick piece, begins at the least direct gap of 2.54 eV.", "The polarisations' onsets lie close together: their spread, from where one reaches 1 per μm to where all do, is 0.03 eV.", "Up to 10 eV, the mean ε₂, smoothed, has peaks of 3.8 at 3.2 eV, 6.2 at 4.5 eV, 5.6 at 6.9 eV and 7.1 at 8.5 eV.", "The mean index rises by 0.1331 from 656 to 486 nm, for an Abbe number of 10.2, which doesn't count, since the crystal absorbs at or near those wavelengths.", "Sunlight (AM1.5G) offers 7.3 mA/cm² above the band gap of 2.42 eV, of which a film 500 nm thick on a mirror, with no reflection at its front, absorbs 2.3. With only the radiative loss of a perfect absorber with that gap, a film's efficiency would be 4.4%.", "The remaining notes are on the crystal's structure and ground state.", "The crystal's relaxation began in space group P-1 with 10 atoms in the primitive cell, and ended within 0.03 Å of the higher symmetry of space group C2/m.", "Without a U, the gap in r²SCAN of a compound with moments on an open d shell can be several times too narrow.", "The ground state leaves out spin–orbit coupling, which is strong on Ru, and can change or remove the moments, and with them the order and any gap."]}, "run_times": {"this_property": ["HSE06 single point with band energies (20 atoms, 24 k-points, bands at 3 k-points, spin-polarised): 5.6 min on 16 vCPUs (AMD EPYC).", "r²SCAN single point with independent-particle optics, 2 runs (20 atoms, 108 k-points, spin-polarised): 51 s (1 k-point for the optics, 81 empty bands) and 20 min (119 empty bands) on 16 vCPUs (AMD EPYC).", "Together these used 6.9 vCPU-hours."]}}